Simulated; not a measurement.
{"formula": "Ba2CuAu6In", "space_group": "C2/m", "property": "Mössbauer parameters", "of": {"nucleus": "197Au"}, "method": {"name": "r²SCAN", "program": "dft", "known_error": "Those of linear gold(I) were 11 to 38% too small, and those of square-planar gold(III) up to 1.9 mm/s off, most of all where the measured one is near zero."}, "notes": ["Spin–orbit coupling is left out, which can move the gradients at and beside Au and In. In our tests it moved some heavy elements' by next to nothing, and Bi's in Bi₂Se₃ by over half.", "The line was fitted to shifts from −1.47 to +2.45 mm/s, so one outside that range may be further off."], "values": {"sites": {"Au1": {"isomer_shift_mm_per_s": null, "quadrupole_splitting_mm_per_s": -2.52, "Vzz_1e21_V_per_m2": -23.3, "asymmetry": 0.33, "Vzz_axis": "at 26° to its shortest bond (to Cu)"}, "Au2": {"isomer_shift_mm_per_s": null, "quadrupole_splitting_mm_per_s": -2.87, "Vzz_1e21_V_per_m2": -25.2, "asymmetry": 0.67, "Vzz_axis": "towards a neighbouring In"}}}, "structure": {"cell": {"a": 12.253, "b": 6.424, "c": 8.288, "beta": 128.23}, "sites": [["Ba", "4i", 0.2597, 0, 0.7074], ["Cu", "2a", 0, 0, 0], ["Au", "4i", 0.2474, 0, 0.124], ["Au", "8j", 0.0286, 0.2242, 0.7741], ["In", "2d", 0, 0.5, 0.5]], "relaxed_in": "r²SCAN", "starting_structure": "a calculated one from the Alexandria database"}, "ground_state": {"method": "r²SCAN", "program": "dft", "energy_above_hull_meV_per_atom": 77, "magnetic_order": "none"}, "notes_on_the_results": {"notes": ["The parameters are for atoms at rest. Velocities are for the γ ray of 77.3 keV. The splitting has the sign of eQVzz, for the ground level's tabulated quadrupole moment Q of +547 mb (Stone, IAEA, INDC(NDS)-0833, 2021). A site's number counts its element's sites in the structure's order.", "At Au1 the isomer shift comes out as +4.06 mm/s.", "At Au2 the isomer shift comes out as +4.35 mm/s.", "By Löwdin's projections in the DFT code, Au1's d orbitals hold 9.74 electrons, and dxy + dx²−y² − (dxz + dyz)/2 − dz² is +0.05, with z along the axis of Vzz; Au2's d orbitals hold 9.74 electrons, and dxy + dx²−y² − (dxz + dyz)/2 − dz² is +0.05, with z along the axis of Vzz. These counts move charge from anions to cations, so they compare only between sites with like neighbours, and to about 0.03 electron. A positive imbalance makes Vzz more positive, but uneven p orbitals, which aren't counted, often outweigh it.", "The isomer shift is against a source in Pt, from the density at the nucleus by a straight line that is fitted to the measured shifts of 12 sites. It misses those by nearly a fifth of their range, so the shift isn't given as a value."]}, "run_times": {"this_property": ["r²SCAN single point with electric field gradients (10 atoms, 1,568 k-points): 82 s on 16 vCPUs (Intel Xeon).", "r²SCAN single point with electric field gradients on a coarser k-mesh as a check (10 atoms, 768 k-points): 50 s on 16 vCPUs (Intel Xeon).", "r²SCAN single point (10 atoms, 360 k-points): 24 s on 16 vCPUs (AMD EPYC).", "Together these used 42 vCPU-minutes."]}}